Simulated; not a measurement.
{"formula": "Ca3PtSn3Ge2", "space_group": "P-62m", "property": "band gap", "method": {"name": "HSE06, without phonons or spin–orbit coupling", "program": "dft", "known_error": "In our tests HSE06 closed several narrow gaps, of up to 0.3 eV, and an optical one of 0.75 eV. A zero can also be false where the real crystal has a lower symmetry."}, "structure": {"cell": {"a": 7.512, "c": 4.373}, "sites": [["Ca", "3f", 0.4093, 0, 0], ["Pt", "1a", 0, 0, 0], ["Sn", "3g", 0.7566, 0, 0.5], ["Ge", "2d", "1/3", "2/3", 0.5]], "relaxed_in": "r²SCAN", "starting_structure": "a calculated one from the Alexandria database"}, "values": {"band_gap_eV": 0.0, "band_gap_with_spin_orbit_eV": null}, "ground_state": {"method": "r²SCAN", "program": "dft", "energy_above_hull_meV_per_atom": 41, "band_gap_eV": 0.0, "band_gap_with_spin_orbit_eV": 0.0, "magnetic_order": "none"}, "notes_on_the_results": {"notes": ["HSE06 with spin–orbit coupling wasn't run, since so plain a metal would have no gap with it either."]}, "run_times": {"this_property": ["HSE06 single point with band energies (9 atoms, 96 k-points, bands at 5 k-points): 49 s on 16 vCPUs (AMD EPYC)."]}}